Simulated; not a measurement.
{"formula": "Ba2OAtF", "space_group": "C2/m", "property": "refractive index and optical absorption", "method": {"name": "r²SCAN+rVV10 by independent particles, moved to HSE06's gap, without excitons, local fields, phonons or spin–orbit coupling", "program": "dft", "known_error": "In our tests on 54 crystals with direct gaps over 1.2 eV, it missed the refractive index measured below the gap by 3% on average, while Abbe numbers were about a quarter too high, and absorption near the edge was often only half the measured."}, "notes": ["If p, d or f levels of At form a band edge, spin–orbit coupling mixes them, which can shrink the spread between polarisations.", "The onsets share the error of HSE06's gap. We have no test against measurement on compounds of Po or At, and in our tests on 56 of Tl, Pb or Bi, HSE06 without spin–orbit coupling missed the measured gap by 0.5 eV on average, and was usually too wide.", "The remaining notes are on the crystal's structure and ground state.", "Nearly all the compounds of At from which the hull is built are copies of like elements' compounds, so a missing competing phase is likelier than usual.", "Spin–orbit coupling, left out unless a result names it, is strong in At. In our r²SCAN tests it raised four astatides' formation energies by 0.2 eV per At atom, lowered KAtF₄'s by as much, and narrowed the astatides' gaps by up to 0.9 eV.", "The gap in r²SCAN+rVV10 is typically 20 to 30% too narrow, by our tests.", "With spin–orbit coupling a gap in r²SCAN+rVV10 is usually too narrow, so it needn't be nearer the real one than the gap without."], "caution": "Some of these results are doubtful; see the notes after them.", "structure": {"cell": {"a": 14.23, "b": 4.373, "c": 10.707, "beta": 119.28}, "sites": [["Ba", "4i", 0.034, 0, 0.2975], ["Ba", "4i", 0.35, 0, 0.9425], ["O", "4i", 0.468, 0, 0.8259], ["At", "4i", 0.3289, 0, 0.3671], ["F", "4i", 0.155, 0, 0.9326]], "relaxed_in": "r²SCAN+rVV10", "starting_structure": "a guess, made by putting other elements into another crystal's structure, with its cell estimated from like compounds, by learned potentials and a fit to DFT's volumes"}, "values": {"refractive_index_at_long_wavelengths": 1.91, "electronic_permittivity": 3.66, "refractive_index_at_589_nm": 1.96, "refractive_index_at_589_nm_by_polarisation": {"at 25° from c": 1.93, "at 54° from a": 1.97, "along b": 1.98}, "birefringence_at_long_wavelengths": 0.042, "birefringence_at_589_nm": 0.051, "abbe_number": 25, "onset_of_direct_absorption_at_1_per_μm_eV": 4.25, "onset_above_band_gap_eV": 0.21, "onset_of_direct_absorption_at_10_per_μm_eV": 5.06, "direct_absorption_at_589_nm_per_μm": 0, "efficiency_of_an_ideal_solar_cell_0.5_μm_thick_by_direct_absorption_percent": 0.0}, "ground_state": {"method": "r²SCAN+rVV10", "program": "dft", "energy_above_hull_meV_per_atom": 0, "magnetic_order": "none"}, "notes_on_the_results": {"notes": ["Every transition is moved up by 0.69 eV, which makes the least direct gap 4.15 eV, as in HSE06. The band gap in HSE06 is 4.04 eV, and without phonons nothing is absorbed between the two.", "The transition across r²SCAN+rVV10's least direct gap, at Γ, is allowed: its Kane energy 2|p|²/m is 1.18 eV, as a mean over polarisations. Another strong transition lies only 0.12 eV higher, and isn't counted.", "Some polarisation reaches 1 per μm at 4.16 eV, and at 4.54 eV all of them do, a spread of 0.37 eV. The first polarisation lies nearly perpendicular to the bc plane and the last at 13° from c, 83° apart.", "Up to 11 eV, the mean ε₂, smoothed by 0.1 eV, has a peak of 6.5 at 6.8 eV.", "Spin–orbit coupling, which is left out, narrows the least direct gap by 0.70 eV, and may move the onsets by as much."]}, "run_times": {"this_property": ["HSE06 single point with band energies (10 atoms, 24 k-points, bands at 5 k-points): 32 s on 16 vCPUs (Intel Xeon).", "r²SCAN+rVV10 single point with independent-particle optics, 2 runs (10 atoms, 81 k-points): 65 s (1 k-point for the optics, 43 empty bands) and 16 min (72 empty bands, k·p interpolation between the k-points) on 4 vCPUs (Intel Xeon).", "Together these used 75 vCPU-minutes."]}}